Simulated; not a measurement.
{"formula": "Sr2CrZrO6", "space_group": "I4/m", "property": "magnetic ground state among collinear orders", "method": {"name": "r²SCAN+U (U = 1 eV on Cr)", "program": "dft", "known_error": "On oxides and halides with a U in our tests, it told rightly whether a magnet has a net moment or is an antiferromagnet in 158 of 184, missed measured ordered moments by 0.3 μB on average, and gave an order to 10 of 11 that really have none. Its competing phases and elements may have used one too. Put on one zero, their energies agreed within 0.13 meV per atom in nine of ten, but about one magnetic run in fifty ended in another state."}, "notes": ["The moments are spins alone, and a site's is that within a sphere whose radius is about 0.4 of its atom's shortest bond.", "With a U, an order of the d orbitals can distort a crystal far more than it really does."], "caution": "Some of these results are doubtful; see the notes after them.", "values": {"magnetic_order": "antiferromagnetic", "kind_of_order_is_decided_in_this_method": true, "net_moment_μB_per_formula_unit": 0.0, "site_moments_μB": {"Cr": [1.66, -1.66]}, "list_of_orders_from_another_structure_or_filling": [{"order": "the ground state's order (spins opposed in 3/5 of the Cr–Cr pairs at 5.61 Å and all at 5.65 Å)", "energy_meV_per_magnetic_atom": -2.8}, {"order": "spins opposed in 3/5 of the Cr–Cr pairs at 5.61 Å and half at 5.65 Å", "energy_meV_per_magnetic_atom": -2.4}, {"order": "spins opposed in 3/5 of the Cr–Cr pairs at 5.61 Å and none at 5.65 Å", "energy_meV_per_magnetic_atom": -2.2}, {"order": "spins opposed in 2/5 of the Cr–Cr pairs at 5.61 Å and all at 5.65 Å", "energy_meV_per_magnetic_atom": -0.4}, {"order": "parallel spins", "energy_meV_per_magnetic_atom": 0}]}, "structure": {"cell": {"a": 5.556, "c": 8.095}, "sites": [["Sr", "4d", 0, 0.5, 0.25], ["Cr", "2a", 0, 0, 0], ["Zr", "2b", 0, 0, 0.5], ["O", "4e", 0, 0, 0.2442], ["O", "8h", 0.201, 0.2748, 0]], "relaxed_in": "r²SCAN+U (U = 1 eV on Cr)", "starting_structure": "a calculated one from the Materials Project"}, "ground_state": {"method": "r²SCAN+U", "program": "dft", "energy_above_hull_meV_per_atom": 25}, "notes_on_the_results": {"notes": ["By their coarse meshes of k-points, the list's energies can be several meV off.", "The runs in the list of orders had another structure, spin state or filling of the orbitals than the ground state, so their energies don't measure the coupling of its spins.", "The crystal's relaxation began in space group I4/mmm with 10 atoms in the primitive cell, and didn't keep that symmetry.", "Spins are parallel out to 5.56 Å, and opposed in all of the Cr–Cr pairs at 5.64 Å and in none at 7.86 Å. The spins form alternating (001) layers, 4.0 Å apart. In the usual tetragonal axes of the undistorted crystal, they are (110) layers.", "This is the lowest state found from 12 collinear starts. The list's distances and energies, per Cr, are from rougher runs with fewer k-points, on the structure to which parallel spins first relaxed. With the two compared states relaxed and with the full k-points, this state lies 15.6 meV per Cr below parallel spins. The list leaves out further states, from +5.4 up. In the list, the state at 0 is a metal.", "This order ends lower than in the list, after a relaxation that strains the crystal by up to 1.6% and shifts atoms by up to 0.21 Å.", "Parallel spins gain 23 meV per Cr by a distortion that changes the crystal's symmetry, to which an opposed order led, and the comparison allows for that.", "The electrons with a U may settle in several states, and this is the lowest that a search found in this cell. The orbitals with a U have less symmetry than the starting structure, and the atoms were free to follow. A run that starts from free atoms' orbitals, with high parallel spins, ends instead in a metal. That lies 8 meV per atom above the lowest state that a search of the orbitals finds, with both on a starting guess that a learned potential had relaxed and DFT hadn't.", "In our tests on oxides of tetravalent or pentavalent Cr, so narrow a gap in r²SCAN with a U was typically a quarter of HSE06's. So it may be several times too narrow, though the only one that we could set against measurement was too wide."]}}